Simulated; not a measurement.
{"formula": "Ba4La2Cu2O9", "space_group": "P-4n2", "property": "Bader charges", "method": {"name": "r²SCAN+U (U = 3 eV on Cu), with Bader's analysis of the density", "program": "our DFT code", "known_error": "In our tests on over 100 crystals, our DFT code's and VASP's mean charges of an element differed by 0.01 e in the median, and by about 0.3 e at most, in perchlorates, where our DFT code's match a calculation with all the electrons."}, "notes": ["Sites are numbered by element in the order of the structure's list, and are given only where an element's atoms differ by 0.05 e or more.", "A Bader charge is not an oxidation state: in a salt it's usually smaller, and in an alloy it also counts how the atoms share the space.", "Our own script averages the atoms' charges, and gives any maximum of the density on a bond between two like atoms of a non-metal or metalloid to those atoms.", "The remaining notes are on the crystal's structure and ground state.", "In our tests on ten oxides and oxychlorides of divalent Cu, the gap in r²SCAN with a U missed measured ones by 0.4 eV on average, and was from 1.0 too narrow to 0.4 too wide.", "r²SCAN+U can choose the wrong magnetic order, or give one to a crystal that really has none."], "structure": {"cell": {"a": 12.037, "c": 3.909}, "sites": [["Ba", "8i", 0.1108, 0.1703, 0.7576], ["La", "4f", 0.3877, 0.1123, 0.25], ["Cu", "4f", 0.1061, 0.3939, 0.25], ["O", "2a", 0, 0, 0], ["O", "4f", 0.2515, 0.2485, 0.25], ["O", "4g", 0.405, 0.905, 0.25], ["O", "8i", 0.022, 0.7138, 0.2508]], "relaxed_in": "r²SCAN+U (U = 3 eV on Cu)", "starting_structure": "a guess, made by putting other elements into another crystal's structure, and relaxing or resizing it with learned potentials"}, "values": {"mean_charges_e": {"Ba": 1.51, "La": 2.06, "Cu": 1.03, "O": -1.36}, "charges_of_unlike_sites_e": {"O1": -1.47, "O2": -1.41, "O3": -1.28, "O4": -1.34}, "mean_basin_volumes_Å3": {"Ba": 24.1, "La": 18.1, "Cu": 10.4, "O": 14.4}}, "ground_state": {"method": "r²SCAN+U", "program": "our DFT code", "energy_above_hull_meV_per_atom": 0, "magnetic_order": "antiferromagnetic"}, "run_times": {"this_property": ["Our DFT code, r²SCAN+U single point with Bader charges (68 atoms, 45 k-points, spin-polarised): 7.4 min on 16 vCPUs (AMD EPYC)."]}}